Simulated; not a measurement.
{"title": "On amorphous HfF₄, one Hf atom takes 3 hfac in exchange for the surface's halide", "sort": "ligand exchange", "process": "A model of a step in thermal atomic layer etching. Materials and reagents are varied systematically, so this pair needn't be a known or workable etch.", "surface": "amorphous HfF₄. The reacting atom is one of the top Hf atoms, chosen for its low coordination. It starts with 6 F as neighbours, of which 2 F are terminal.", "notation": "Each energy is that of its equation's right side less the left, so it's negative where energy is released. What isn't in square brackets is a gas. hfac is hexafluoroacetylacetonate.", "series": [{"series": "On fluorides and fluorinated surfaces, a metal atom takes 3 hfac in exchange for the surface's halide", "what_changes": "the surface", "here": "amorphous HfF₄"}, {"series": "On surfaces of HfF₄, a metal atom takes 3 hfac in exchange for the surface's halide", "what_changes": "the face or the site", "here": "amorphous HfF₄"}, {"series": "On amorphous HfF₄, one Hf atom takes 3 of an anionic ligand in exchange for the surface's halide", "what_changes": "the ligand", "here": "hfac"}, {"series": "On amorphous HfF₄, one Hf atom takes one hfac after another", "what_changes": "their number", "here": 3}], "method": {"slab": "The slab is the lowest of 16 melts that were quenched within about 25 ps by the learned potential PET-MAD with D3(BJ). Both its sides were relaxed in r²SCAN+rVV10 before its lowest atoms were held. For this record DFT relaxed all but the 41 held atoms of the slab's 105 (Hf₂₁F₈₄), in a periodic cell of 11.80 by 11.80 Å at 90° (1.39 nm²) that is 30 Å high.", "dft": "Plane-wave PAW DFT in our DFT code, with a cutoff of 570 eV (around which the plane waves fade out), the Γ point alone, Gaussian smearing of 0.02 eV and a dipole correction. Each gas is one molecule in a box, at the same cutoff. Structures were converged on r²SCAN+rVV10's own forces, to 0.03 eV/Å unless a doubt says otherwise, by our optimiser, in which a learned potential only chooses the next point. Each energy is then a single point with a search for lower electronic states, magnetic ones included. The values in HSE06-D3(BJ), rev-vdW-DF2, RPBE and ωB97M-V are such single points on r²SCAN+rVV10's structures, and not those methods' own minima or saddles. RPBE has no dispersion term, so can put a state that dispersion binds, as it does a large adsorbed molecule, far too high.", "search": "Each changed surface was searched with the potential PET-MAD-S 1.6, learned from r²SCAN without spin, with D3(BJ) added, in 432 to 480 relaxations from random starts, short hot dynamics, ligands placed anew and hops of anions. Only forms in which every ligand is whole and bonded to the reacting atom, and no other metal atom has moved by over 1.6 Å, were counted. Those counts include a deeper search, from new starts and with more moves of anions, for the surface with 2 hfac on its Hf atom and 2 F fewer, the surface with 3 hfac on its Hf atom and 3 F fewer and the surface without its Hf atom and 4 F. Molecules' shapes and spins were searched with the learned potential OrbMol-v2. DFT relaxed the lowest one or few of each, and its own lowest is given. A lower form may exist."}, "known_errors": ["This sort missed our check against the temperatures at which chlorosilanes and TiCl₄ begin to etch fluoride powders, which tests only an order. Over 17 cases, the energy of an atom's whole removal from one flat face in r²SCAN+rVV10 put 28 of 38 like pairs (74%) in the measured order, where the mark was 75% and chance gives 50%. Those cases rest on seven slabs, and no other ligand or sort of surface was tested.", "A search with twice the effort and another seed led DFT to a form of one of the changed surfaces over 0.1 eV lower in 11 of 46 repeated cases (by up to 1.33 eV). Those repeats were made without any deeper search. On halides, slabs with 1.5 to 2.1 times the atoms changed 12 cases' energies by 0.076 eV on average (2.1% of their mean size), and by at most 0.22. VASP, on the same structures and where it found the same total moments, changed 26 cases' energies by 0.035 eV on average (1.3% of their mean size), and by at most 0.18. A finer k-mesh changed 24 cases' energies by 0.007 eV on average (0.2% of their mean size), and by at most 0.08.", "With two or more ligands on the atom, one search alone can miss a far lower form. ", "Molecules and crystals passed our check of the changes between like cases, against measured or tabulated enthalpies, which include the vibrations that these energies lack. r²SCAN+rVV10's mean errors, with their shares of the enthalpies' mean size, were 0.17 eV (5%) for 19 sublimations of halides, 0.10 eV (9%) for 13 gaseous dimers and adducts, 0.31 eV (33%) for 9 gas reactions that each exchange two to four F for Cl (half of it from InF₃ alone) and 0.33 eV (35%) for 4 reactions that form gaseous acetylacetonates. In the first two groups its values mostly lie above the enthalpies. On r²SCAN+rVV10's structures the four shares were 4, 8, 50 and 52% in HSE06-D3(BJ); 11, 10, 39 and 46% in rev-vdW-DF2; 43, 42, 41 and 53% in RPBE; 4, 5, 35 and 24% in ωB97M-V.", "Energies are electronic ones, extrapolated to no smearing, with no zero-point, thermal or entropy terms and no spin–orbit coupling. They hold for this slab and coverage, and the slab's size wasn't varied for this case.", "These are differences between minima. No barrier was calculated, nor any decomposition of the ligands, and each gas is the one written molecule, though some would condense or form larger ones."], "doubts": ["An amorphous surface has many unlike sites, and this is one site of one small model.", "Some of these results are doubtful; see the notes after them."], "values": [{"quantity": "energy to take up the last ligand from its acid", "definition": "[the surface with 2 hfac on its Hf atom and 2 F fewer] + Hhfac → [the surface with 3 hfac on its Hf atom and 3 F fewer] + HF", "eV": {"r²SCAN+rVV10": 0.74, "HSE06-D3(BJ)": 0.97, "rev-vdW-DF2": 0.84, "RPBE": 1.92, "ωB97M-V": 0.75}, "agreement": "The 4 methods with dispersion agree on the sign, and span 0.23 eV, or 31% of r²SCAN+rVV10's value. RPBE, without dispersion, has the same sign as r²SCAN+rVV10."}, {"quantity": "energy for the atom to leave with its ligands", "definition": "[the surface with 3 hfac on its Hf atom and 3 F fewer] → [the surface without its Hf atom and 4 F] + HfF(hfac)₃", "eV": {"r²SCAN+rVV10": 2.62, "HSE06-D3(BJ)": 1.86, "rev-vdW-DF2": 1.52, "RPBE": -2.37, "ωB97M-V": 2.66}, "agreement": "The 4 methods with dispersion agree on the sign, and span 1.14 eV, or 44% of r²SCAN+rVV10's value. RPBE, without dispersion, has the opposite sign to r²SCAN+rVV10."}, {"quantity": "energy for the atom to leave as its plain halide", "definition": "[the starting surface] → [the surface without its Hf atom and 4 F] + HfF₄", "eV": {"r²SCAN+rVV10": 3.0, "HSE06-D3(BJ)": 2.72, "rev-vdW-DF2": 2.23, "ωB97M-V": 3.05}}, {"quantity": "energy of the whole removal from this site", "definition": "[the starting surface] + 3 Hhfac → [the surface without its Hf atom and 4 F] + HfF(hfac)₃ + 3 HF", "eV": {"r²SCAN+rVV10": 2.39, "HSE06-D3(BJ)": 2.26, "rev-vdW-DF2": 1.97, "RPBE": 1.53, "ωB97M-V": 2.29}, "agreement": "The 4 methods with dispersion agree on the sign, and span 0.42 eV, or 18% of r²SCAN+rVV10's value. RPBE, without dispersion, has the same sign as r²SCAN+rVV10."}], "notes": ["In the search for the surface with 2 hfac on its Hf atom and 2 F fewer, the learned potential met a form 0.23 eV below its own lowest, in which a ligand was no longer bonded to the reacting atom, and which DFT didn't calculate. That form was passed over, so the state may be metastable.", "In the search for the surface with 3 hfac on its Hf atom and 3 F fewer, the learned potential met a form 0.82 eV below its own lowest, in which a ligand was no longer bonded to the reacting atom, and which DFT didn't calculate. That form was passed over, so the state may be metastable.", "With 3 hfac, the Hf atom has moved 2.2 Å from its site."], "states": {"about": "All of these are r²SCAN+rVV10's, unless a key names another method. An atom's number is its place in the cell, and a bonded neighbour is any atom within about 1.3 times the sum of the covalent radii. A slab's gap and edges are those of the whole thin slab at its k-points, surface states and underside included, so they aren't the material's own. Where a molecule has no bound empty level, its LUMO is a state of its box. The dipole is the whole cell's, and is positive where its positive end is on top. Numbers differ from state to state. Positions are those of the reacting atom, its ligands and their bonded neighbours, or of the atoms around a vacancy, with the vacuum along +z.", "each": [{"state": "the starting surface", "formula": "Hf₂₁F₈₄", "bonded_neighbours_Å": {"Hf101": "F58 1.88, F29 1.88, F81 2.06, F43 2.08, F40 2.08, F64 2.14"}, "bonds_that_tie_it_to_the_surface_Å": {"Hf101": [2.06, 2.08, 2.08, 2.14]}, "bader_charges_e": {"Hf101": 2.89}, "gap_eV": {"r²SCAN+rVV10": 6.51, "HSE06-D3(BJ)": 8.09}, "band_edges_from_the_vacuum_eV": {"r²SCAN+rVV10": {"highest_filled": -10.42, "lowest_empty": -3.9}, "HSE06-D3(BJ)": {"highest_filled": -11.54, "lowest_empty": -3.45}}, "dipole_e_Å": 0.31, "positions_Å": "F29 11.54 6.23 16.30; F40 10.16 8.56 15.70; F43 10.86 7.35 13.63; F58 8.60 5.91 16.45; F64 8.46 6.97 13.86; F81 10.44 4.86 14.20; Hf101 9.96 6.53 15.32"}, {"state": "the surface with 2 hfac on its Hf atom and 2 F fewer", "formula": "Hf₂₁C₁₀H₂O₄F₉₄", "other_starts_relaxed_by_dft_lie_higher_by_eV": [0.0, 0.32, 0.39], "bonded_neighbours_Å": {"Hf99": "F56 2.07, F62 2.08, F79 2.13, O116 2.07, O118 2.10, O130 2.13, O104 2.18"}, "bonds_that_tie_it_to_the_surface_Å": {"Hf99": [2.07, 2.08, 2.13]}, "ligands'_bonds_to_metal_atoms_Å": ["hfac: O104–Hf99 2.18, O116–Hf99 2.07", "hfac: O118–Hf99 2.10, O130–Hf99 2.13"], "rise_from_its_starting_place_Å": 0.33, "bader_charges_e": {"Hf99": 2.87, "O104": -1.2, "O116": -1.22, "O118": -1.22, "O130": -1.21, "sum over the ligands": -1.28}, "gap_eV": {"r²SCAN+rVV10": 3.25, "HSE06-D3(BJ)": 4.1}, "dipole_e_Å": 0.96}, {"state": "the surface with 3 hfac on its Hf atom and 3 F fewer", "formula": "Hf₂₁C₁₅H₃O₆F₉₉", "other_starts_relaxed_by_dft_lie_higher_by_eV": [0.04, 0.05, 0.27, 0.27], "bonded_neighbours_Å": {"Hf98": "O115 2.02, O143 2.11, O131 2.15, O129 2.16, O117 2.23, F78 2.04, F55 2.06"}, "bonds_that_tie_it_to_the_surface_Å": {"Hf98": [2.04, 2.06]}, "ligands'_bonds_to_metal_atoms_Å": ["hfac: O103–Hf96 2.21, O115–Hf98 2.02", "hfac: O117–Hf96 2.42, O117–Hf98 2.23, O129–Hf98 2.16", "hfac: O131–Hf98 2.15, O143–Hf98 2.11"], "rise_from_its_starting_place_Å": 0.93, "bader_charges_e": {"Hf98": 2.85, "O103": -1.25, "O115": -1.22, "O117": -1.25, "O129": -1.23, "O131": -1.21, "O143": -1.23, "sum over the ligands": -2.02}, "gap_eV": {"r²SCAN+rVV10": 2.73, "HSE06-D3(BJ)": 3.57}, "band_edges_from_the_vacuum_eV": {"r²SCAN+rVV10": {"highest_filled": -7.53, "lowest_empty": -4.8}, "HSE06-D3(BJ)": {"highest_filled": -8.03, "lowest_empty": -4.46}}, "dipole_e_Å": 1.42, "positions_Å": "F55 8.35 3.94 14.93; F78 10.66 4.62 14.40; Hf96 6.85 2.57 15.58; Hf98 9.79 4.57 16.24; O103 6.80 4.43 16.78; C104 6.41 5.23 17.66; C105 5.31 4.71 18.61; F106 4.37 4.04 17.94; F107 5.90 3.86 19.48; F108 4.73 5.68 19.32; C109 6.96 6.50 17.91; C110 8.06 6.96 17.23; C111 8.62 8.35 17.53; F112 8.86 9.02 16.39; F113 9.79 8.21 18.17; F114 7.82 9.08 18.30; O115 8.76 6.30 16.39; H116 6.47 7.14 18.62; O117 8.80 2.72 16.99; C118 8.91 2.13 18.13; C119 8.71 0.60 18.18; F120 7.80 0.26 19.09; F121 8.39 0.08 17.00; F122 9.89 0.06 18.56; C123 9.23 2.74 19.32; C124 9.51 4.11 19.36; C125 9.71 4.81 20.72; F126 10.93 5.34 20.77; F127 8.81 5.79 20.84; F128 9.56 3.97 21.75; O129 9.64 4.87 18.38; H130 9.25 2.16 20.22; O131 11.43 5.92 16.58; C132 12.46 5.82 17.31; C133 13.21 7.15 17.51; F134 14.27 7.00 18.31; F135 12.40 8.05 18.06; F136 13.63 7.63 16.33; C137 12.93 4.66 17.93; C138 12.34 3.44 17.64; C139 12.84 2.18 18.36; F140 12.15 2.11 19.54; F141 14.13 2.24 18.67; F142 12.58 1.08 17.68; O143 11.33 3.27 16.89; H144 13.81 4.70 18.55"}, {"state": "Hhfac", "formula": "C₅H₂O₂F₆", "bonded_neighbours_Å": {"H1": "O14 1.01"}, "bader_charges_e": {"H1": 0.65, "O14": -1.16}}, {"state": "HF", "formula": "HF", "bonded_neighbours_Å": {"H1": "F2 0.92"}, "bader_charges_e": {"H1": 0.72, "F2": -0.72}}, {"state": "the surface without its Hf atom and 4 F", "formula": "Hf₂₀F₈₀", "other_starts_relaxed_by_dft_lie_higher_by_eV": [0.06, 0.06, 0.12, 0.28], "bonded_neighbours_Å": {"F39": "Hf86 2.06, Hf93 2.19", "F60": "Hf91 1.89", "Hf86": "F40 1.87, F39 2.06, F75 2.07, F38 2.09, F29 2.10, F41 2.11, F4 2.19", "Hf85": "F17 2.03, F23 2.03, F69 2.04, F49 2.05, F10 2.07, F77 2.08, F63 2.14", "Hf91": "F60 1.89, F30 1.95, F72 2.06, F28 2.10, F66 2.12, F59 2.15, F26 2.18", "F54": "Hf88 1.89", "F77": "Hf85 2.08, Hf99 2.17", "Hf88": "F34 1.89, F54 1.89, F79 2.11, F19 2.13, F64 2.19, F72 2.19, F8 2.30"}, "gap_eV": {"r²SCAN+rVV10": 6.17, "HSE06-D3(BJ)": 7.77}, "dipole_e_Å": 0.2, "positions_Å": "F39 10.83 -3.71 14.05; F54 17.35 -6.09 15.37; F60 8.37 -4.95 13.74; F77 12.93 -8.37 13.70; Hf85 11.38 -7.84 12.42; Hf86 11.46 -1.85 14.67; Hf88 15.67 -5.58 14.66; Hf91 7.07 -4.49 12.45"}, {"state": "HfF(hfac)₃", "formula": "HfC₁₅H₃O₆F₁₉", "other_starts_relaxed_by_dft_lie_higher_by_eV": [0.08], "bonded_neighbours_Å": {"Hf1": "F2 1.90, O3 2.13, O29 2.13, O31 2.13, O43 2.17, O17 2.18, O15 2.18"}, "bader_charges_e": {"Hf1": 2.8, "F2": -0.69, "O3": -1.21, "O15": -1.22, "O17": -1.22, "O29": -1.21, "O31": -1.21, "O43": -1.22}, "homo_lumo_gap_eV": {"r²SCAN+rVV10": 3.24, "HSE06-D3(BJ)": 4.09}, "positions_Å": "Hf1 9.85 10.78 11.49; F2 8.21 10.35 12.36; O3 10.42 8.97 12.46; C4 11.38 8.16 12.30; C5 11.59 7.21 13.49; F6 10.48 6.50 13.71; F7 11.87 7.93 14.58; F8 12.60 6.36 13.28; C9 12.20 8.06 11.18; C10 11.95 8.88 10.08; C11 12.79 8.73 8.81; F12 12.00 8.43 7.77; F13 13.72 7.78 8.92; F14 13.40 9.89 8.54; O15 11.07 9.77 10.00; H16 12.98 7.32 11.14; O17 10.47 12.43 10.23; C18 10.36 12.64 8.99; C19 11.25 13.78 8.49; F20 10.93 14.92 9.12; F21 11.13 13.99 7.17; F22 12.53 13.51 8.76; C23 9.53 11.96 8.11; C24 8.68 10.98 8.59; C25 7.71 10.27 7.63; F26 7.83 10.71 6.38; F27 6.45 10.45 8.03; F28 7.97 8.95 7.64; O29 8.59 10.58 9.79; H30 9.52 12.22 7.06; O31 9.61 12.52 12.70; C32 10.40 13.42 13.09; C33 9.69 14.68 13.62; F34 10.56 15.62 14.01; F35 8.92 14.36 14.66; F36 8.92 15.20 12.65; C37 11.79 13.36 13.08; C38 12.42 12.19 12.67; C39 13.95 12.07 12.74; F40 14.29 11.07 13.55; F41 14.53 13.19 13.18; F42 14.43 11.80 11.52; O43 11.86 11.15 12.23; H44 12.37 14.19 13.45"}, {"state": "HfF₄", "formula": "HfF₄", "bonded_neighbours_Å": {"Hf1": "F5 1.89, F2 1.89, F4 1.89, F3 1.89"}, "bader_charges_e": {"Hf1": 2.78, "F5": -0.69}}]}, "notes_on_the_results": {"doubts": ["In the surface with 3 hfac on its Hf atom and 3 F fewer the ligands come within 2.5 Å of their periodic images, so its energy is that of a crowded layer.", "In the surface with 3 hfac on its Hf atom and 3 F fewer, 5 atoms that lay over 6 Å from the site have moved by over 0.9 Å, so its energy includes a wider rearrangement, and may depend on the cell."]}, "run_times": ["r²SCAN+rVV10 relaxation in our DFT code, with the learned potential PET-MAD choosing the steps, 20 runs (100 to 144 atoms): 50 to 247 s each on 16 vCPUs (AMD EPYC, Intel Xeon).", "r²SCAN+rVV10 single point in our DFT code, with a search for lower electronic states, 20 runs (100 to 144 atoms): 89 to 974 s each on 16 vCPUs (AMD EPYC, Intel Xeon).", "search for low forms with the learned potential PET-MAD and D3(BJ), 9 runs (100 to 144 atoms): 1,442 to 3,853 s each on 16 vCPUs (AMD EPYC, Intel Xeon).", "search for low forms with the learned potential PET-MAD and D3(BJ) (105 atoms): 1,984 s on 32 vCPUs (AMD EPYC).", "rev-vdW-DF2 single point in our DFT code, with a search for lower electronic states, 5 runs (100 to 144 atoms): 50 to 147 s each on 16 vCPUs (AMD EPYC, AMD EPYC 9755, Intel Xeon).", "RPBE single point in our DFT code, with a search for lower electronic states, 5 runs (100 to 144 atoms): 32 to 88 s each on 16 vCPUs (AMD EPYC, Intel Xeon).", "HSE06-D3(BJ) single point in our DFT code, with a search for lower electronic states (105 atoms): 20 s on one H200.", "ωB97M-V single point in our DFT code, with a search for lower electronic states (105 atoms): 47 s on one H200.", "HSE06-D3(BJ) single point in our DFT code, with a search for lower electronic states, 4 runs (100 to 144 atoms): 699 to 877 s each on 16 vCPUs (AMD EPYC, Intel Xeon).", "ωB97M-V single point in our DFT code, with a search for lower electronic states, 4 runs (100 to 144 atoms): 3,264 to 4,578 s each on 16 vCPUs (AMD EPYC 9755, Intel Xeon).", "search for a molecule's low forms with the learned potential OrbMol-v2, 4 runs (2 to 44 atoms): 16 to 222 s each on 8 vCPUs (AMD EPYC, Intel Xeon).", "r²SCAN+rVV10 relaxation of a molecule in our DFT code, with the learned potential OrbMol-v2 choosing the steps, 5 runs (2 to 44 atoms): 12 to 130 s each on 16 vCPUs (AMD EPYC).", "r²SCAN+rVV10 single point of a molecule in our DFT code, with a search for lower electronic states, 3 runs (15 to 44 atoms): 29 to 102 s each on 16 vCPUs (AMD EPYC).", "rev-vdW-DF2 single point of a molecule in our DFT code, with a search for lower electronic states, 2 runs (15 to 44 atoms): 20 to 55 s each on 16 vCPUs (AMD EPYC).", "RPBE single point of a molecule in our DFT code, with a search for lower electronic states, 2 runs (15 to 44 atoms): 13 to 36 s each on 16 vCPUs (AMD EPYC).", "HSE06-D3(BJ) single point of a molecule in our DFT code, with a search for lower electronic states, 3 runs (5 to 44 atoms): 11 to 19 s each on one H200.", "ωB97M-V single point of a molecule in our DFT code, with a search for lower electronic states, 2 runs (15 to 44 atoms): 22 to 44 s each on one H200.", "r²SCAN+rVV10 single point of a molecule in our DFT code, with a search for lower electronic states, 2 runs (2 to 5 atoms): 32 to 57 s each on 8 vCPUs (AMD EPYC).", "rev-vdW-DF2 single point of a molecule in our DFT code, with a search for lower electronic states, 2 runs (2 to 5 atoms): 18 to 22 s each on 8 vCPUs (AMD EPYC).", "RPBE single point of a molecule in our DFT code, with a search for lower electronic states, 2 runs (2 to 5 atoms): 9 to 11 s each on 8 vCPUs (AMD EPYC).", "HSE06-D3(BJ) single point of a molecule in our DFT code, with a search for lower electronic states (2 atoms): 19 s on 8 vCPUs (AMD EPYC).", "ωB97M-V single point of a molecule in our DFT code, with a search for lower electronic states (2 atoms): 66 s on 8 vCPUs (AMD EPYC).", "ωB97M-V single point of a molecule in our DFT code, with a search for lower electronic states (5 atoms): 17 s on one H100."]}